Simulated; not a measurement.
{"formula": "Co2Rh3Ir3", "space_group": "Immm", "property": "Mössbauer parameters", "of": {"nucleus": "193Ir"}, "method": {"name": "r²SCAN", "program": "dft", "known_error": "These runs use the DFT code's usual PAW data, as the ground state did."}, "notes": ["The hyperfine field rests on the calculated magnetic order, leaves out its orbital and dipolar parts, which can be as large, and isn't given as a value. It has hardly been tested at this nucleus, and may be several times off.", "Spin–orbit coupling is left out, which can move the gradients at and beside Ir. In our tests it moved some heavy elements' by next to nothing, and Bi's in Bi₂Se₃ by over half.", "The gradients are those of the magnetic state, whose order, uneven filling of the orbitals or slight distortion can give a site a gradient or an asymmetry that the structure's symmetry forbids.", "Where the asymmetry is near 1, the signs and Vzz's axis say little.", "The remaining notes are on the crystal's structure and ground state.", "r²SCAN puts the magnetic metals Cr, Fe and Co too low in energy beside many of their compounds, so one that has been made can seem unstable, most of all where that element is among its competing phases.", "r²SCAN can give a metal moments that are too large, or that the real one lacks, and can choose the wrong order."], "values": {"sites": {"Ir1": {"isomer_shift_mm_per_s": 0.47, "quadrupole_splitting_mm_per_s": 0.7, "Vzz_1e21_V_per_m2": 3.95, "asymmetry": 0.98, "contact_hyperfine_field_T": null}, "Ir2": {"isomer_shift_mm_per_s": 0.6, "quadrupole_splitting_mm_per_s": 0.61, "Vzz_1e21_V_per_m2": 3.87, "asymmetry": 0.35, "Vzz_axis": "along c", "contact_hyperfine_field_T": null}}, "mean_isomer_shift_mm_per_s": 0.56}, "structure": {"cell": {"a": 3.804, "b": 3.811, "c": 14.638}, "sites": [["Co", "4i", 0, 0, 0.249], ["Rh", "2a", 0, 0, 0], ["Rh", "4j", 0.5, 0, 0.1298], ["Ir", "2c", 0.5, 0.5, 0], ["Ir", "4j", 0.5, 0, 0.3689]], "relaxed_in": "r²SCAN", "starting_structure": "a calculated one from the Alexandria database"}, "ground_state": {"method": "r²SCAN", "program": "dft", "energy_above_hull_meV_per_atom": 50, "magnetic_order": "ferromagnetic"}, "notes_on_the_results": {"notes": ["The parameters are for atoms at rest. Velocities are for the γ ray of 73 keV. The splitting has the sign of eQVzz, for the ground level's tabulated quadrupole moment Q of +751 mb (Stone, IAEA, INDC(NDS)-0833, 2021). A site's number counts its element's sites in the structure's order.", "At Ir1 the asymmetry is so near 1 that the quadrupole splitting and Vzz have no sign.", "At Ir1 the calculation gives a contact hyperfine field of −26.3 T, counted as positive along the crystal's net spin moment.", "At Ir2 the calculation gives a contact hyperfine field of −47.3 T, counted as positive along the crystal's net spin moment.", "By Löwdin's projections in the DFT code, Ir1's d orbitals hold 7.85 electrons, and dxy + dx²−y² − (dxz + dyz)/2 − dz² is 0.00, with z along the axis of Vzz; Ir2's d orbitals hold 7.93 electrons, and dxy + dx²−y² − (dxz + dyz)/2 − dz² is 0.00, with z along the axis of Vzz. These counts move charge from anions to cations, so they compare only between sites with like neighbours, and to about 0.03 electron. A positive imbalance makes Vzz more positive, but uneven p orbitals, which aren't counted, often outweigh it.", "The isomer shift is against Ir metal, from the density at the nucleus by a straight line that is fitted to the measured shifts of 7 sites. So few sites make the known error itself unsure, and five of them are complex ions, which we calculated in salts of our own choice."]}, "run_times": {"this_property": ["r²SCAN single point with electric field gradients (8 atoms, 3,888 k-points, spin-polarised): 90 s on 16 vCPUs (Intel Xeon).", "r²SCAN single point with electric field gradients on a coarser k-mesh as a check (8 atoms, 1,728 k-points, spin-polarised): 51 s on 16 vCPUs (Intel Xeon).", "r²SCAN single point (8 atoms, 972 k-points, spin-polarised): 46 s on 16 vCPUs (AMD EPYC).", "Together these used 50 vCPU-minutes."]}}